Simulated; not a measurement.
{"formula": "La4NiBr5", "space_group": "Immm", "property": "band gap", "method": {"name": "HSE06, without phonons or spin–orbit coupling", "program": "dft", "known_error": "In our tests HSE06 left no gap in two magnets that are measured to have one of about 1 eV or more."}, "notes": ["The calculation keeps the crystal's symmetry, so it could miss a gap that needs orbitals or charges to order, or atoms to pair.", "The remaining notes are on the crystal's structure and ground state.", "Without a U, r²SCAN+rVV10 can turn an insulating oxide or halide with moments into a metal.", "r²SCAN+rVV10 can give a metal moments that are too large, or that the real one lacks, and can choose the wrong order."], "caution": "The crystal's structure or ground state is in some doubt; see the notes after the results.", "values": {"band_gap_eV": 0.0, "sizes_of_the_largest_moments_within_atomic_spheres_μB": {"La": 0.25, "Ni": 0.15}}, "structure": {"cell": {"a": 3.927, "b": 8.628, "c": 17.833}, "sites": [["La", "4g", 0, 0.2856, 0], ["La", "4i", 0, 0, 0.3227], ["Ni", "2c", 0.5, 0.5, 0], ["Br", "2b", 0, 0.5, 0.5], ["Br", "8l", 0, 0.2164, 0.1678]], "relaxed_in": "r²SCAN+rVV10", "starting_structure": "a calculated one from the Alexandria database"}, "ground_state": {"method": "r²SCAN+rVV10", "program": "dft", "energy_above_hull_meV_per_atom": 17, "band_gap_eV": 0.0, "magnetic_order": "ferromagnetic", "kind_of_order_is_decided_in_this_method": false}, "notes_on_the_results": {"notes": ["Neither spin has a gap at the Fermi level in HSE06.", "The remaining notes are on the crystal's structure and ground state.", "The crystal's relaxation moved far from the starting structure.", "The crystal's relaxation began in space group C2/m with 10 atoms in the primitive cell, and ended within 0.03 Å of the higher symmetry of space group Immm.", "The magnetic order is undecided, since the lowest states are too close to rank with confidence."]}, "run_times": {"this_property": ["HSE06 single point with band energies (10 atoms, 80 k-points, bands at 12 k-points, spin-polarised): 2.3 min on 32 vCPUs (Intel Xeon).", "PBEsol+U single point (10 atoms, 15 k-points, spin-polarised): 20 s on 4 vCPUs (Intel Xeon).", "HSE06 single point (10 atoms, 80 k-points, spin-polarised): 81 s on 32 vCPUs (Intel Xeon).", "Together these used 2.0 vCPU-hours."]}}